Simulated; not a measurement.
{"formula": "YMg2Pt3", "space_group": "P4/mmm", "property": "orbital make-up of the electronic states", "method": {"name": "r²SCAN, with Löwdin's projections of the states", "program": "our DFT code", "known_error": "In our tests on 61 crystals, our DFT code and VASP agreed within 0.05 eV on a centre and 1 point on a share nine times in ten, but another choice of orbitals often changes a share by 10 to 60% of itself, and typically moves a centre by 0.1 eV, or by 0.3 for an early metal's d and 0.7 for a metal's p."}, "notes": ["Our DFT code projects the states on free atoms' orbitals, made orthogonal by Löwdin's method, and our own script averages over energy, so counts and shares are approximate.", "A shell's centre is the mean energy of the middle 80% of its filled states, over all its element's atoms, and its marks are the means around their 10% and 90% points. Its count includes its share of the bonds, so a formally empty shell has one too.", "Energies are from the Fermi level, and states are counted down to −12 eV, or −17 for Y 4d. A shell may have gaps between its marks, so its centre is a mean and needn't be a level. Weight in a distant band can pull a mark far out, and the centre too.", "Densities of states are of both spins, and are converged to about 5%, except beside narrow peaks and in dips. Those at the Fermi level are averaged over about 0.1 eV, so beside a steep edge they take in its tail.", "The d shell of Y is wide enough to take in part of the neighbours' states, so its weight in the filled states and at the Fermi level can be too high.", "These states are calculated without spin–orbit coupling, which would split Pt 5d."], "caution": "Some of these results are doubtful; see the notes after them.", "values": {"filled_shells": {"Y 4d": {"electrons_per_atom": 2.2, "centre_eV": -3.24, "lower_mark_eV": -5.3, "upper_mark_eV": -0.7}, "Pt 5d": {"electrons_per_atom": 9.3, "centre_eV": -3.4, "lower_mark_eV": -4.8, "upper_mark_eV": -1.9}}, "states_at_the_fermi_level_per_eV_per_atom": 0.28, "mean_states_per_eV_per_atom_in_ranges_from_the_fermi_level": {"−1.5 to 0 eV": 0.32, "−0.3 to 0 eV": 0.27, "0 to 0.3 eV": 0.31, "0 to 1.5 eV": 0.4}, "shares_at_the_fermi_level_percent": {"Pt 5d": 26, "Y 4d": 22, "the rest": 52}, "states_at_the_fermi_level_per_eV_per_atom_of_its_element": {"Y 4d": 0.36, "Pt 5d": 0.14}}, "structure": {"cell": {"a": 3.393, "c": 9.152}, "sites": [["Y", "1a", 0, 0, 0], ["Mg", "2g", 0, 0, 0.3457], ["Pt", "1d", 0.5, 0.5, 0.5], ["Pt", "2h", 0.5, 0.5, 0.1855]], "relaxed_in": "r²SCAN", "starting_structure": "a calculated one from the Alexandria database"}, "ground_state": {"method": "r²SCAN", "program": "our DFT code", "energy_above_hull_meV_per_atom": 69, "magnetic_order": "none"}, "notes_on_the_results": {"notes": ["Within 1.5 eV of the Fermi level the density of states, per eV and atom and averaged over about 0.1 eV, is highest (0.48) at the upper end of that range. Within 1.5 eV of the Fermi level it is lowest (0.24) at −0.60 eV.", "The rest of the states lies in shells that aren't named, such as most elements' outer s, or in no orbital, as between the atoms. At the Fermi level it is so large that the named shells are a poor description. Most metals' empty p shells aren't projected on, so their neighbours' counts and shares take in part of that weight."]}, "run_times": {"this_property": ["Our DFT code, r²SCAN single point with density of states (6 atoms, 484 k-points, 2,527-point k-mesh for the density of states): 30 s on 4 vCPUs (AMD EPYC)."]}}